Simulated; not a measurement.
{"material": "amorphous SiO₂/largely crystalline HfO₂ with an oxide layer of 75% Te and 25% La", "family": "dipole layers between amorphous silica and largely crystalline hafnia", "design": {"dopant": "Te", "codopant": "La", "share": 25}, "added_cations_1e14_per_cm2": {"La": 1.81, "Te": 5.44}, "method": "Learned potentials made this structure. NEP89 quenched the two films, and PET-MAD relaxed them, and then, with every mass set to 25 u, melted the middle of the stack at 5000 K, held it at 3200 K for 4.5 ps, cooled it to 1400 K in 9 ps and then to 100 K, and relaxed it. r²SCAN at 500 eV (PAW, Γ point, dipole correction) then relaxed it for up to 12 steps, towards 0.12 eV/Å. Atoms tagged 0 stayed where the potentials put them, and those tagged 2 moved as one body. The undoped stacks' and crystalline oxides' values were calculated beforehand in the DFT code, with the same PAW files. A threshold shift is the vacuum step of a blank, which is the same stack with a layer of HfO₂, less this stack's.", "check_against_measurements": "This method missed its check: for six elements, differences between mean shifts were 0.32 V off, where 0.25 was allowed and predicting no change gives 0.44. That supports a large change's direction, and not its size. The other quantities are unchecked. No measured shift was compared for Te.", "limits": "There is no silicon channel, gate metal or fixed charge, and the layer was put at the interface by hand. The potentials have no explicit long-range electrostatics. PET-MAD's energies favour large dipoles more than r²SCAN's do, so it probably exaggerates differences between layers. The slab's free faces can set its gap. The melt's height is fixed by an assumed volume for each oxide, which the added thickness mostly repeats.", "note": "This is one small glass. Its step scatters from glass to glass by 0.6 to 1.2 V, depending on the layer, so only the mean of many is a prediction. A state's shares are as the DFT code divides it among the atoms, and another division would give other shares.", "zero_of_the_shifts": "The blank only adds HfO₂ to HfO₂, which should shift nothing, yet its vacuum step lies 0.26 ± 0.05 V from that of the stack with no layer, for an unknown cause. So the zero of these shifts is unsure by about that much, and those from the blank were mostly more negative than the measured ones.", "threshold_shift_of_all_cells_V": {"mean": -0.716, "standard_error": 0.081, "cells": 128, "mean_from_the_stack_with_no_layer": -0.451}, "r2SCAN": {"vacuum_step_hafnia_less_silica_eV": -0.832, "slab_gap_eV": 3.074, "highest_filled_state_shares": {"O": 0.75, "Si": 0.0, "Hf": 0.04, "Te": 0.2, "La": 0.0}, "lowest_empty_state_shares": {"O": 0.45, "Si": 0.01, "Hf": 0.07, "Te": 0.46, "La": 0.02}, "threshold_shift_V": -0.727, "largest_force_left_eV_per_angstrom": 0.09, "dopants": {"La": {"effective_coordination_number": 6.57, "oxygen_bond_angstrom": 2.492, "share_of_its_oxygens_on_Si": 0.29, "share_of_its_oxygens_on_Hf": 0.57}, "Te": {"effective_coordination_number": 3.31, "oxygen_bond_angstrom": 1.92, "share_of_its_oxygens_on_Si": 0.0, "share_of_its_oxygens_on_Hf": 0.85}}, "Si_O_Si_bridges": 47, "oxygens_on_one_Si": 3, "O_O_bonds": 0}, "structure_from_the_learned_potentials": {"cell_angstrom": [10.5, 10.5, 30.0], "elements": "O O Si O O O O Si Si O O Si O O O Si O O Si Si Si O O Si O O O Si O O Si Si O O O O O Si Si O O O Si Si O O Si O O Si O O O O O O O O O Si O Si Si O O O O Si Si O O Si O Hf O Hf O Hf Hf O O Hf Hf O O O O Hf O O O O O O O Hf O Hf O Hf O Hf O O Hf O O Hf O O O Hf O Hf O O O O O Hf O O O Hf O O O O Hf Hf O Hf Hf Hf O O O Hf O O O O O Hf O Te O La O O O O O La O Te O O O O Te O O Te Te Te O", "tags": "01110100010100111001001000001100110001001010111011101010000110101111011111221112112122221122211211111212211122222222111112111212122112122221122211111111111111111111111", "positions_angstrom": [[2.293, 9.936, 7.252], [5.973, 1.635, 16.764], [5.414, 7.852, 11.962], [2.955, 5.277, 11.02], [10.026, 10.475, 7.457], [7.024, 7.225, 15.592], [7.614, 9.796, 6.148], [3.198, 8.731, 6.657], [0.568, 2.601, 8.725], [4.017, 1.263, 12.635], [9.346, 1.275, 5.36], [4.007, 10.442, 11.654], [1.461, 1.271, 8.732], [9.196, 4.045, 5.491], [7.804, 0.618, 10.23], [6.2, 6.26, 9.824], [5.829, 4.93, 10.69], [6.15, 9.936, 8.304], [1.002, 10.329, 8.151], [5.76, 4.947, 12.334], [3.392, 6.002, 7.534], [3.493, 7.612, 7.81], [9.155, 6.677, 12.463], [0.441, 7.893, 5.857], [5.853, 1.203, 6.342], [0.282, 7.858, 7.499], [1.754, 5.787, 7.6], [6.083, 5.442, 6.799], [8.43, 0.688, 16.013], [5.149, 0.198, 10.546], [0.398, 6.431, 8.309], [9.341, 2.633, 6.281], [7.694, 6.618, 10.296], [3.697, 2.852, 10.472], [2.081, 8.043, 5.585], [0.166, 2.857, 7.183], [4.703, 9.292, 6.176], [3.008, 4.173, 9.79], [6.062, 10.117, 6.687], [10.09, 9.16, 5.276], [5.259, 7.491, 10.374], [6.029, 2.026, 8.803], [2.203, 5.006, 12.471], [9.2, 10.286, 6.052], [0.945, 9.358, 9.434], [1.499, 3.777, 9.339], [0.98, 9.682, 11.001], [9.614, 5.577, 7.713], [10.341, 0.309, 11.376], [3.641, 2.748, 12.098], [9.794, 2.344, 9.714], [6.267, 6.156, 8.242], [2.812, 5.479, 13.873], [4.55, 5.86, 6.332], [2.463, 10.349, 11.251], [10.116, 6.56, 5.345], [7.469, 5.895, 6.026], [5.995, 3.833, 6.803], [8.076, 2.392, 7.26], [6.333, 0.568, 9.497], [4.436, 9.057, 12.431], [9.087, 5.544, 6.137], [9.151, 1.376, 10.875], [3.85, 4.76, 8.503], [1.118, 8.29, 11.907], [0.722, 5.641, 12.285], [6.976, 8.35, 12.191], [0.098, 7.048, 11.456], [6.465, 2.39, 7.285], [4.742, 3.746, 12.758], [0.413, 6.485, 9.91], [8.212, 7.599, 11.455], [10.465, 6.793, 19.509], [8.089, 1.831, 17.758], [4.628, 0.48, 22.715], [8.12, 1.741, 24.294], [9.476, 8.348, 10.854], [10.174, 5.517, 17.653], [2.78, 7.94, 18.226], [6.366, 2.892, 24.722], [1.09, 4.396, 18.816], [8.06, 4.16, 20.039], [9.866, 4.327, 23.191], [1.269, 1.849, 19.546], [4.628, 5.729, 22.709], [9.873, 0.451, 24.668], [1.117, 0.485, 22.71], [4.622, 6.989, 24.291], [4.574, 4.681, 18.777], [4.396, 9.318, 18.964], [9.876, 8.142, 24.721], [8.124, 8.457, 22.907], [4.625, 8.456, 22.902], [6.352, 9.834, 21.18], [9.879, 4.472, 21.018], [4.621, 1.741, 24.294], [9.224, 0.203, 18.65], [4.543, 5.66, 20.484], [0.315, 10.029, 15.384], [4.826, 2.793, 18.217], [9.475, 3.313, 17.863], [1.118, 1.742, 24.292], [3.02, 2.595, 17.457], [1.117, 3.209, 22.901], [1.12, 6.992, 24.287], [6.347, 4.612, 20.993], [6.548, 0.274, 18.936], [1.149, 5.47, 20.556], [6.377, 0.451, 24.665], [4.62, 3.203, 22.899], [2.87, 5.7, 24.653], [9.873, 9.579, 23.194], [8.116, 5.735, 22.71], [2.869, 4.322, 23.188], [8.118, 3.208, 22.903], [1.112, 5.732, 22.707], [5.019, 4.006, 16.053], [2.905, 4.55, 21.101], [1.527, 7.584, 14.827], [2.375, 5.938, 15.775], [2.881, 9.962, 21.088], [2.87, 8.139, 24.719], [2.824, 6.819, 19.92], [4.671, 0.183, 20.555], [8.314, 5.546, 18.562], [6.371, 5.7, 24.667], [1.26, 9.301, 19.014], [6.37, 8.141, 24.724], [1.142, 0.2, 20.499], [6.376, 9.575, 23.196], [8.128, 0.484, 22.712], [8.087, 0.195, 20.484], [9.823, 8.63, 18.881], [6.369, 4.326, 23.193], [9.447, 5.791, 15.593], [9.868, 2.893, 24.721], [2.87, 0.45, 24.661], [8.122, 6.989, 24.295], [2.869, 2.891, 24.719], [7.902, 8.62, 19.59], [6.837, 3.386, 18.406], [1.123, 8.459, 22.897], [9.867, 5.701, 24.663], [2.874, 9.575, 23.194], [2.756, 9.394, 16.626], [8.811, 7.558, 15.297], [5.677, 7.09, 19.341], [6.256, 5.66, 17.258], [1.116, 4.46, 16.342], [2.18, 3.339, 12.555], [9.253, 7.863, 17.145], [3.845, 6.748, 16.882], [7.734, 3.384, 15.624], [9.258, 4.148, 13.494], [8.78, 2.238, 12.183], [2.072, 9.362, 14.912], [8.208, 2.117, 20.086], [4.496, 1.974, 19.954], [10.343, 2.273, 14.636], [5.218, 6.453, 12.755], [1.141, 2.702, 17.732], [1.292, 6.876, 17.342], [7.103, 4.644, 13.125], [6.058, 2.701, 15.154], [6.268, 8.794, 18.507], [9.469, 0.676, 14.447], [9.888, 9.743, 20.994]]}, "structure_after_r2SCAN": {"cell_angstrom": [10.5, 10.5, 30.0], "elements": "O O Si O O O O Si Si O O Si O O O Si O O Si Si Si O O Si O O O Si O O Si Si O O O O O Si Si O O O Si Si O O Si O O Si O O O O O O O O O Si O Si Si O O O O Si Si O O Si O Hf O Hf O Hf Hf O O Hf Hf O O O O Hf O O O O O O O Hf O Hf O Hf O Hf O O Hf O O Hf O O O Hf O Hf O O O O O Hf O O O Hf O O O O Hf Hf O Hf Hf Hf O O O Hf O O O O O Hf O Te O La O O O O O La O Te O O O O Te O O Te Te Te O", "tags": "01110100010100111001001000001100110001001010111011101010000110101111011111221112112122221122211211111212211122222222111112111212122112122221122211111111111111111111111", "positions_angstrom": [[2.293, 9.936, 7.252], [6.037, 1.878, 16.418], [5.462, 7.92, 11.949], [2.956, 5.334, 10.928], [10.026, 10.475, 7.457], [6.986, 7.704, 15.239], [7.614, 9.796, 6.148], [3.198, 8.731, 6.657], [0.568, 2.601, 8.725], [4.022, 1.322, 12.61], [9.346, 1.275, 5.36], [4.024, 10.488, 11.641], [1.461, 1.271, 8.732], [9.196, 4.045, 5.491], [7.816, 0.643, 10.228], [6.226, 6.319, 9.816], [5.956, 4.987, 10.712], [6.15, 9.936, 8.304], [1.002, 10.329, 8.151], [5.818, 4.999, 12.345], [3.392, 6.002, 7.534], [3.493, 7.612, 7.81], [9.148, 6.745, 12.361], [0.441, 7.893, 5.857], [5.853, 1.203, 6.342], [0.282, 7.858, 7.499], [1.754, 5.787, 7.6], [6.083, 5.442, 6.799], [8.495, 0.76, 15.72], [5.171, 0.223, 10.545], [0.398, 6.431, 8.309], [9.341, 2.633, 6.281], [7.722, 6.767, 10.179], [3.695, 2.874, 10.443], [2.081, 8.043, 5.585], [0.166, 2.857, 7.183], [4.703, 9.292, 6.176], [2.993, 4.178, 9.761], [6.062, 10.117, 6.687], [10.09, 9.16, 5.276], [5.246, 7.51, 10.378], [6.029, 2.026, 8.803], [2.247, 5.098, 12.392], [9.2, 10.286, 6.052], [0.999, 9.352, 9.417], [1.484, 3.783, 9.332], [1.0, 9.715, 10.972], [9.614, 5.577, 7.713], [10.38, 0.365, 11.321], [3.649, 2.806, 12.069], [9.777, 2.376, 9.691], [6.267, 6.156, 8.242], [2.952, 5.622, 13.707], [4.55, 5.86, 6.332], [2.479, 10.386, 11.244], [10.116, 6.56, 5.345], [7.469, 5.895, 6.026], [5.995, 3.833, 6.803], [8.076, 2.392, 7.26], [6.35, 0.577, 9.493], [4.468, 9.111, 12.431], [9.087, 5.544, 6.137], [9.158, 1.417, 10.863], [3.85, 4.76, 8.503], [1.132, 8.331, 11.868], [0.751, 5.72, 12.282], [7.014, 8.471, 12.092], [0.107, 7.104, 11.423], [6.465, 2.39, 7.285], [4.753, 3.817, 12.685], [0.394, 6.486, 9.904], [8.242, 7.716, 11.352], [10.569, 7.155, 19.147], [8.154, 2.122, 17.393], [4.754, 0.823, 22.308], [8.246, 2.085, 23.886], [9.522, 8.448, 10.79], [10.217, 5.915, 17.318], [2.898, 8.305, 17.921], [6.492, 3.236, 24.315], [1.218, 4.798, 18.385], [8.193, 4.441, 19.657], [9.992, 4.671, 22.784], [1.425, 2.232, 19.137], [4.753, 6.073, 22.302], [9.999, 0.795, 24.261], [1.242, 0.829, 22.303], [4.748, 7.333, 23.884], [4.72, 5.025, 18.371], [4.553, 9.622, 18.625], [10.001, 8.486, 24.314], [8.249, 8.801, 22.5], [4.75, 8.8, 22.495], [6.464, 10.158, 20.779], [10.018, 4.794, 20.612], [4.746, 2.085, 23.887], [9.392, 0.55, 18.289], [4.687, 5.98, 20.088], [0.472, 10.175, 15.219], [4.901, 3.134, 17.747], [9.548, 3.637, 17.661], [1.243, 2.086, 23.885], [3.067, 3.168, 16.995], [1.243, 3.553, 22.494], [1.245, 7.336, 23.88], [6.466, 4.921, 20.594], [6.702, 0.599, 18.554], [1.281, 5.821, 20.169], [6.502, 0.795, 24.258], [4.746, 3.547, 22.492], [2.995, 6.043, 24.246], [9.998, 9.923, 22.787], [8.241, 6.079, 22.303], [2.994, 4.666, 22.781], [8.243, 3.552, 22.496], [1.237, 6.076, 22.3], [5.321, 4.259, 15.635], [3.03, 4.881, 20.692], [1.92, 7.913, 14.489], [2.475, 6.261, 15.536], [2.996, 10.325, 20.678], [2.996, 8.483, 24.312], [2.949, 7.168, 19.576], [4.79, 0.534, 20.157], [8.377, 5.89, 18.227], [6.496, 6.044, 24.26], [1.392, 9.666, 18.64], [6.496, 8.485, 24.317], [1.264, 0.583, 20.101], [6.501, 9.919, 22.789], [8.254, 0.828, 22.305], [8.211, 0.503, 20.119], [9.962, 8.999, 18.489], [6.494, 4.67, 22.786], [9.221, 6.078, 15.336], [9.993, 3.237, 24.314], [2.996, 0.794, 24.254], [8.247, 7.333, 23.888], [2.995, 3.235, 24.312], [8.033, 8.964, 19.204], [6.924, 3.672, 18.038], [1.248, 8.803, 22.49], [9.992, 6.045, 24.256], [2.999, 9.919, 22.787], [3.022, 9.768, 16.338], [8.776, 7.886, 14.974], [5.835, 7.426, 18.979], [6.377, 5.982, 16.906], [0.984, 4.88, 15.899], [2.2, 3.433, 12.515], [9.293, 8.148, 16.802], [3.945, 7.062, 16.622], [8.0, 3.355, 15.43], [9.441, 4.254, 13.566], [8.823, 2.264, 12.192], [2.261, 9.722, 14.673], [8.278, 2.413, 19.745], [4.527, 2.27, 19.446], [10.52, 2.336, 14.472], [5.368, 6.524, 12.77], [1.192, 3.086, 17.37], [1.36, 7.292, 16.981], [7.098, 4.579, 13.218], [6.29, 2.884, 14.779], [6.403, 9.119, 18.13], [9.608, 0.765, 14.229], [10.035, 10.077, 20.598]]}, "run_times": ["melt and quench of 2 cells with the learned potential PET-MAD, 64 runs (167 atoms): 2,096 to 5,328 s each on 4 vCPUs (AMD EPYC, Intel Xeon).", "r²SCAN relaxation, 128 runs (167 atoms): 142 to 1,165 s each on 16 vCPUs (AMD EPYC, Intel Xeon).", "HSE06 single point, 4 runs (167 atoms): 651 to 1,505 s each on 16 vCPUs (AMD EPYC, Intel Xeon)."]}